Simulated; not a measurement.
{"formula": "RbPdAuCl6", "space_group": "Cm", "property": "Bader charges", "method": {"name": "r²SCAN+rVV10, with Bader's analysis of the density", "program": "our DFT code", "known_error": "In our tests on over 100 crystals, our DFT code's and VASP's mean charges of an element differed by 0.01 e in the median, and by about 0.3 e at most, in perchlorates, where our DFT code's match a calculation with all the electrons."}, "notes": ["Sites are numbered by element in the order of the structure's list, and are given only where an element's atoms differ by 0.05 e or more.", "A Bader charge is not an oxidation state: in a salt it's usually smaller, and in an alloy it also counts how the atoms share the space.", "Our own script averages the atoms' charges, and gives any maximum of the density on a bond between two like atoms of a non-metal or metalloid to those atoms.", "The values leave out spin–orbit coupling."], "caution": "The crystal's structure or ground state is in some doubt; see the notes after the results.", "structure": {"cell": {"a": 11.711, "b": 4.114, "c": 10.724, "beta": 109.65}, "sites": [["Rb", "2a", 0, 0, 0], ["Pd", "2a", 0.4827, 0, 0.321], ["Au", "2a", 0.4971, 0, 0.6462], ["Cl", "2a", 0.3362, 0, 0.1168], ["Cl", "2a", 0.3457, 0, 0.4397], ["Cl", "2a", 0.3563, 0, 0.7504], ["Cl", "2a", 0.6314, 0, 0.2306], ["Cl", "2a", 0.6326, 0, 0.5307], ["Cl", "2a", 0.6492, 0, 0.8481]], "relaxed_in": "r²SCAN+rVV10", "starting_structure": "a calculated one from the Alexandria database"}, "values": {"mean_charges_e": {"Rb": 0.86, "Pd": 0.66, "Au": 0.8, "Cl": -0.39}, "charges_of_unlike_sites_e": {"Cl1": -0.51, "Cl2": -0.28, "Cl3": -0.38, "Cl4": -0.47, "Cl5": -0.28, "Cl6": -0.39}, "mean_basin_volumes_Å3": {"Rb": 26.1, "Pd": 21.7, "Au": 23.1, "Cl": 28.7}}, "ground_state": {"method": "r²SCAN+rVV10", "program": "our DFT code", "energy_above_hull_meV_per_atom": 69, "magnetic_order": "none"}, "notes_on_the_results": {"notes": ["The remaining notes are on the crystal's structure and ground state.", "The crystal's relaxation began in space group P1 with 9 atoms in the primitive cell, and ended within 0.03 Å of the higher symmetry of space group Cm.", "In our tests on compounds of Rh, Ir, Pd, Pt or Au with oxygen or a halogen, so narrow a gap in r²SCAN+rVV10 was typically 45 to 65% narrower than HSE06's, which may itself be too wide."]}, "run_times": {"this_property": ["Our DFT code, r²SCAN+rVV10 single point with Bader charges (9 atoms, 162 k-points): 29 s on 16 vCPUs (Intel Xeon)."]}}